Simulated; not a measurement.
{"formula": "TcPO5", "space_group": "C2/c", "property": "relaxed structure and formation energy", "method": {"name": "r²SCAN", "program": "dft", "known_error": "On oxides and halides in our tests, it missed measured formation enthalpies by 0.07 eV per atom and volumes by 1% on average. Its competing phases and elements may have used any of our builds. Put on one zero, their energies agreed within 0.13 meV per atom in nine of ten, but about one magnetic run in fifty ended in another state."}, "notes": ["A learned potential took the relaxation's first steps, and DFT finished it. No distortion of lower symmetry was looked for, except any that an order of spins or orbitals brings, so the crystal may be unstable against one.", "The hull is built from a list of measured and predicted phases of these elements, in the same method. Most of those were relaxed by a learned potential and then loosely by DFT, which in a few left the potential's cell as it was.", "In our tests the cohesive energies of 22 transition metals missed by 0.4 eV per atom on average, and a compound carries its elements' errors in proportion.", "The density takes Tc's mass number as 98.", "A label such as O1 counts that element's sites, in the structure's order.", "The formation energy is relative to hcp Tc, black P (measured enthalpies usually start from red P or else from white P, which lies higher) and O₂ molecules.", "Our list of phases has no other structure of this formula, so none was compared.", "Technetium has no stable isotope, so this crystal is radioactive.", "r²SCAN can choose the wrong magnetic order, or give one to a crystal that really has none."], "caution": "Some of these results are doubtful; see the notes after them.", "values": {"formation_energy_eV_per_atom": -1.952, "energy_above_hull_meV_per_atom": 0, "cohesive_energy_eV_per_atom": 5.36, "band_gap_eV": 0.2, "gap_is_direct": false, "least_direct_gap_eV": 0.34, "density_g_per_cm3": 3.46, "volume_Å3_per_atom": 14.31, "magnetic_order": "antiferromagnetic", "kind_of_order_is_decided_in_this_method": true, "net_moment_μB_per_formula_unit": 0.0, "dimensions_of_bonding": 3, "is_polar": false, "nearest_neighbours_Å": {"P–O": 1.5, "Tc–O": 1.81}, "neighbours": {"Tc": "6 O at 1.81 to 2.05 Å [TcO₆ octahedron, uneven bonds, angles 87 to 93°]", "P": "4 O (1 at 1.50, 2 at 1.52 and 1 at 1.60 Å)", "O1 and O5": "2 Tc at 1.81 to 1.85 Å (155 to 164° apart)", "O2": "2 P at 1.60 Å (130° apart)", "O3, O4 and O6": "1 P at 1.50 to 1.52 Å and 1 Tc at 1.98 to 2.05 Å (P–O–Tc 140 to 166°)"}, "shortest_distances_of_other_pairs_Å": {"Tc–Tc": 3.57}, "lowest_mixture_of_other_formulas": [{"formula": "Tc2O4(PO4)", "space_group": "P2_12_12_1", "share_of_atoms": 0.524, "formation_energy_eV_per_atom": -1.784, "structure_is_by_analogy": true}, {"formula": "TcP2O7", "space_group": "P2_1", "share_of_atoms": 0.476, "formation_energy_eV_per_atom": -2.136, "structure_is_by_analogy": true}], "energy_above_that_mixture_meV_per_atom": 0}, "structure": {"cell": {"a": 12.175, "b": 12.625, "c": 5.215, "beta": 89.93}, "sites": [["Tc", "8f", 0.1485, 0.0968, 0.2525], ["P", "8f", 0.1182, 0.2717, 0.7748], ["O", "4e", 0, 0.077, 0.25], ["O", "4e", 0, 0.6745, 0.25], ["O", "8f", 0.1268, 0.1852, 0.5786], ["O", "8f", 0.129, 0.2325, 0.0497], ["O", "8f", 0.1694, 0.0187, 0.965], ["O", "8f", 0.1942, 0.3655, 0.7251]], "relaxed_in": "r²SCAN", "before_relaxation": {"source": "a guess, made by putting other elements into another crystal's structure, and relaxing or resizing it with learned potentials", "space_group": "C2/c", "cell": {"a": 12.217, "b": 12.749, "c": 5.245, "beta": 90.14}, "sites": [["Tc", "8f", 0.1481, 0.0959, 0.252], ["P", "8f", 0.1192, 0.2728, 0.7688], ["O", "4e", 0, 0.0816, 0.25], ["O", "4e", 0, 0.6763, 0.25], ["O", "8f", 0.1306, 0.193, 0.5597], ["O", "8f", 0.1305, 0.2263, 0.0337], ["O", "8f", 0.1659, 0.0114, 0.9787], ["O", "8f", 0.1927, 0.3677, 0.735]]}}, "notes_on_the_results": {"notes": ["Through its 6 O, Tc shares corners with 3 Tc (Tc–O–Tc 155 to 164°) and 3 P. Through its 4 O, P shares corners with 3 Tc and 1 P (P–O–P 130°).", "The band gap is indirect, from the zone-boundary point k = (0, 1, 0.5) to a point near k = (0.84, 0.06, −0.04). The least direct gap lies at the zone-boundary point k = (0.5, 0.5, 0.5). Here k is in the reciprocal axes of the conventional cell.", "Without a U, the gap in r²SCAN of a compound with moments on an open d shell can be several times too narrow."]}, "run_times": {"relaxation_and_ground_state": ["The learned potential PET-MAD, first guess at the structure, which DFT may not use (28 atoms): 19 s on 4 vCPUs (AMD EPYC).", "r²SCAN single point, 15 runs: from 10 s (28 atoms, 64 k-points, spin-polarised, light settings) to 71 s (28 atoms, 216 k-points, spin-polarised) on 16 vCPUs, summing to 7.5 min.", "r²SCAN relaxation, 3 runs (28 atoms, 90 k-points, spin-polarised, 8 steps): 63 to 97 s each on 16 vCPUs (Intel Xeon), summing to 3.9 min.", "r²SCAN single point with band energies, 3 runs (28 atoms, 90 k-points, spin-polarised): from 40 s (bands at 10 k-points) to 2.5 min (bands at 105 k-points) on 16 vCPUs, summing to 4.1 min.", "Together these used 4.2 vCPU-hours."]}}